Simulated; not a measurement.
{"formula": "Pd8Al2Sb", "space_group": "Imm2", "property": "electric field gradients and quadrupole couplings", "method": {"name": "r²SCAN", "program": "dft", "known_error": "In our tests on 74 crystals, 83 quadrupole couplings of various elements lay typically 10% from the measured ones, and within 25% four times in five, though small ones can be far off."}, "notes": ["Spin–orbit coupling is left out, which can move the gradients at and beside Sb. In our tests it moved some heavy elements' by next to nothing, and Bi's in Bi₂Se₃ by over half."], "caution": "Some of these results are doubtful; see the notes after them.", "structure": {"cell": {"a": 4.279, "b": 12.867, "c": 6.214}, "sites": [["Pd", "2a", 0, 0, 0], ["Pd", "2b", 0, 0.5, 0.2155], ["Pd", "4d", 0, 0.1584, 0.6772], ["Pd", "4d", 0, 0.2084, 0.128], ["Pd", "4d", 0, 0.3774, 0.8379], ["Al", "4d", 0, 0.3378, 0.4334], ["Sb", "2a", 0, 0, 0.4165]], "relaxed_in": "r²SCAN", "starting_structure": "a calculated one from the Alexandria database"}, "values": {"sites": null}, "ground_state": {"method": "r²SCAN", "program": "dft", "energy_above_hull_meV_per_atom": 68, "magnetic_order": "none"}, "notes_on_the_results": {"notes": ["The gradients are for atoms at rest. Vzz is the tensor's principal value of largest size, in 10²¹ V/m², and η its asymmetry. C_Q is the size of eQVzz/h, for ¹²¹Sb, which has spin 5/2 and Q = −543 mb (Stone, IAEA, INDC(NDS)-0833, 2021). A site's number counts its element's sites in the structure's order. None is given as a value, since a gradient at Sb didn't settle.", "The gradient at Sb didn't settle, since its Vzz of about −0.42 changes by 0.29 on a coarser mesh of k-points.", "Vzz at other sites: Pd1 −6.06, Pd2 +1.75 (with η = 0.97, so of unsure sign), Pd3 +3.26, Pd4 +3.51, Pd5 −1.61, Al +1.50.", "At another element's site that isn't called unsure, a coarser mesh of k-points may change the gradient by up to a quarter, or by 0.04 × 10²¹ V/m² where it is small.", "The remaining notes are on the crystal's structure and ground state.", "Another structure of this formula, one from Alexandria in space group C2/m, lies 41 meV per atom below the crystal."]}, "run_times": {"this_property": ["r²SCAN single point with electric field gradients (11 atoms, 1,080 k-points): 18 s on 16 vCPUs (AMD EPYC).", "r²SCAN single point with electric field gradients (11 atoms, 540 k-points): 76 s on 4 vCPUs (Intel Xeon).", "Together these used 9.9 vCPU-minutes."]}}